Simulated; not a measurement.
{"material": "amorphous Si₃₈Ba₂₈Pb₂₂Te₁₂ oxide", "family": "optical oxide films and glasses", "design": {"base": "Si", "second": "Pb", "second_percent": 22, "third": "Ba", "third_percent": 28, "fourth": "Te", "fourth_percent": 12}, "nominal_atomic_percent": {"Ba": 11.2, "O": 60.0, "Pb": 8.8, "Si": 15.2, "Te": 4.8}, "method": "One cell of this glass, which learned potentials quenched from the melt and DFT then relaxed. One cell's values scatter about the glass's. Springs kept the hot anions from pairing. So fast a quench leaves more disorder than a real glass has, and the composition may really crystallise or unmix. VASP then calculated the cells in r²SCAN+rVV10 at one k-point, without spin. A learned potential proposes how the ions follow a strain or a field, and directions in which it slides are pinned. That can leave one cell's modulus a fifth too high. The moduli are Voigt's averages, an upper bound. Neighbours are counted within 1.32 times the cation's usual distance to its three nearest anions, and their means are over the cations. The mean bond length averages each kind of bond's median. The formation energy is from the elements' crystals and molecules, with no correction. The electrons' responses are plain r²SCAN's. The spectrum is of independent electrons on a finer mesh, with the empty bands raised by HSE06's shift. Tauc's line is fitted where α is 30,000 to 200,000 per cm, and no gap is given where it ends well below the cells' lowest transitions. The index is at 633 nm, from ε∞ in a finite field, with that spectrum's dispersion.", "check_against_measurements": {"summary": "Against measurements on dense films and bulk glasses of oxides and oxynitrides, this method's mean error, and its root-mean-square error in a change, were: density 1% low and 5% (45 cases); Young's modulus 18% low and 21% (29 cases); index 1% high and 3% (34 cases); dielectric constant κ 3% low and 37% (76 cases); Tauc gap 13% low and 23% (31 cases, and 1 with no value). Over amorphous materials of all sorts, they were 1% high and 2% for 50 bond lengths, and 1% high and 13% for 53 coordination numbers. No formation energy or thermal conductivity was compared.", "properties": {"density": {"bar": "met", "least_change_taken_as_resolved": "12%"}, "Young's modulus": {"bar": "missed, with an error in a change of 21% (23% among films), against a bar of 11% and 64% for predicting no change", "least_change_taken_as_resolved": "26%"}, "refractive index": {"bar": "missed, with an error in a change of 4.1% among films, against a bar of 3.5% and 19% for predicting no change", "least_change_taken_as_resolved": "7%"}, "dielectric constant κ": {"bar": "missed, with an error in a change of 37% (45% among films), against a bar of 15% and 90% for predicting no change", "least_change_taken_as_resolved": "57%"}, "Tauc gap": {"bar": "missed, with an error in a change of 23%, against a bar of 9% and 39% for predicting no change", "least_change_taken_as_resolved": "26%"}, "mean bond length": {"bar": "missed, with an error in a change of 2.7% among films, against a bar of 2% and 22% for predicting no change", "least_change_taken_as_resolved": "4%"}, "mean coordination number": {"bar": "missed, with an error in a change of 13% (15% among films), against a bar of 10% and 69% for predicting no change", "least_change_taken_as_resolved": "17%"}}}, "atoms_in_the_cell": {"Ba": 11, "O": 58, "Pb": 9, "Si": 15, "Te": 4}, "density_g_per_cm3": 5.173, "youngs_modulus_gpa": 43.599, "mean_coordination": 4.897, "mean_bond_length_angstrom": 2.254, "formation_energy_ev_per_atom": -2.566, "static_dielectric_constant": 12.358, "refractive_index": 1.86, "tauc_gap_ev": 3.861, "bulk_modulus_gpa": 36.334, "shear_modulus_gpa": 16.769, "electronic_dielectric_constant": 3.33, "hse06_gap_between_levels_at_gamma_ev": 3.783, "failures": [], "structure_from_the_learned_potential": {"cubic_cell_side_angstrom": 11.926, "positions_angstrom": {"Ba": [[8.199, 7.929, 7.589], [1.078, 1.897, 1.82], [6.486, 10.502, 10.609], [11.782, 8.69, 6.156], [10.769, 4.777, 1.037], [2.809, 6.226, 11.643], [2.731, 10.456, 11.754], [5.2, 9.819, 3.912], [7.981, 2.424, 11.709], [11.758, 11.861, 7.696], [4.625, 0.45, 7.309]], "O": [[0.611, 4.238, 3.056], [2.339, 1.426, 4.072], [3.943, 10.65, 9.237], [8.834, 3.63, 9.498], [3.368, 6.57, 6.46], [7.893, 10.633, 4.031], [10.47, 7.437, 1.155], [2.16, 7.874, 4.57], [0.945, 8.554, 0.689], [2.766, 5.089, 9.312], [10.193, 9.462, 8.405], [0.72, 3.463, 11.502], [3.155, 8.941, 2.17], [7.43, 0.137, 0.926], [0.815, 6.024, 5.881], [2.717, 8.345, 10.135], [0.186, 6.345, 11.318], [6.677, 4.948, 2.175], [11.111, 8.58, 10.675], [7.247, 3.562, 4.341], [2.979, 4.267, 1.783], [1.467, 9.75, 7.942], [6.704, 8.034, 9.947], [3.571, 11.143, 5.164], [11.138, 7.073, 3.965], [8.778, 3.32, 2.13], [9.316, 1.019, 7.799], [7.077, 1.167, 6.228], [0.87, 11.22, 4.776], [5.364, 5.99, 10.972], [10.253, 0.894, 0.036], [9.672, 6.213, 9.311], [11.123, 0.298, 2.878], [8.347, 5.225, 11.475], [11.861, 4.004, 8.921], [11.657, 1.634, 9.82], [2.771, 5.27, 4.24], [10.3, 11.13, 5.234], [4.367, 3.18, 7.652], [8.983, 10.123, 10.873], [9.256, 8.771, 5.339], [0.963, 0.315, 11.814], [5.903, 0.642, 3.133], [11.478, 1.548, 5.291], [2.119, 2.429, 9.345], [8.99, 5.524, 3.578], [10.066, 6.211, 6.447], [11.285, 11.084, 10.138], [5.433, 8.376, 6.189], [2.081, 0.858, 6.566], [6.893, 0.152, 8.657], [4.933, 11.258, 0.939], [1.648, 6.508, 2.178], [5.025, 6.768, 8.331], [8.167, 10.759, 6.713], [5.904, 5.803, 5.988], [7.162, 5.586, 9.066], [5.57, 2.011, 0.933]], "Pb": [[4.958, 3.239, 2.76], [1.403, 2.842, 5.647], [9.964, 3.183, 7.686], [7.937, 1.185, 4.03], [9.456, 11.053, 1.217], [11.873, 6.327, 9.027], [6.689, 3.919, 6.62], [6.944, 6.583, 0.596], [9.152, 7.794, 3.112]], "Si": [[0.659, 3.002, 9.984], [2.295, 6.423, 5.291], [10.271, 9.785, 9.977], [8.572, 5.195, 9.852], [5.994, 6.643, 9.619], [11.385, 0.173, 4.43], [11.515, 0.503, 11.03], [7.89, 0.344, 7.409], [7.939, 4.332, 3.065], [2.285, 0.14, 5.094], [11.583, 7.75, 0.037], [2.0, 5.009, 2.812], [4.976, 6.928, 6.672], [8.839, 10.326, 5.278], [5.904, 0.489, 1.498]], "Te": [[3.727, 3.528, 9.385], [3.146, 9.091, 8.47], [1.47, 8.388, 2.686], [10.91, 5.486, 4.97]]}}, "structure_relaxed_by_dft": {"cubic_cell_side_angstrom": 11.889, "positions_angstrom": {"Ba": [[8.161, 7.925, 7.56], [1.243, 1.92, 1.804], [6.452, 10.454, 10.612], [11.72, 8.672, 6.143], [10.72, 4.694, 1.017], [2.8, 6.194, 11.63], [2.697, 10.422, 11.763], [5.189, 9.798, 3.863], [7.848, 2.421, 11.627], [11.753, 11.806, 7.691], [4.628, 0.492, 7.333]], "O": [[0.602, 4.222, 3.041], [2.404, 1.432, 4.095], [3.914, 10.658, 9.24], [8.896, 3.614, 9.501], [3.293, 6.628, 6.465], [7.896, 10.603, 3.951], [10.396, 7.378, 1.129], [2.076, 7.878, 4.557], [0.9, 8.53, 0.692], [2.716, 5.102, 9.255], [10.148, 9.465, 8.362], [0.77, 3.463, 11.451], [3.067, 8.962, 2.208], [7.39, 0.154, 0.947], [0.755, 6.005, 5.877], [2.777, 8.318, 10.137], [0.192, 6.3, 11.286], [6.624, 4.934, 2.149], [11.072, 8.528, 10.609], [7.228, 3.545, 4.311], [2.983, 4.292, 1.795], [1.491, 9.671, 7.961], [6.597, 7.988, 9.894], [3.599, 11.096, 5.211], [11.088, 7.038, 3.946], [8.687, 3.254, 2.075], [9.33, 1.016, 7.778], [7.061, 1.25, 6.258], [0.895, 11.207, 4.782], [5.345, 5.874, 10.893], [10.161, 0.95, 11.885], [9.698, 6.209, 9.268], [11.153, 0.355, 2.855], [8.353, 5.223, 11.445], [11.882, 3.972, 8.84], [11.677, 1.617, 9.781], [2.738, 5.285, 4.25], [10.286, 11.102, 5.185], [4.336, 3.202, 7.594], [8.926, 10.052, 10.85], [9.215, 8.755, 5.317], [0.915, 0.312, 11.831], [5.897, 0.662, 3.183], [11.461, 1.566, 5.306], [2.185, 2.43, 9.325], [8.983, 5.471, 3.487], [9.947, 6.173, 6.377], [11.219, 11.056, 10.133], [5.516, 8.247, 6.141], [2.096, 0.865, 6.585], [6.907, 0.159, 8.667], [4.928, 11.141, 1.055], [1.626, 6.52, 2.186], [5.052, 6.586, 8.227], [8.12, 10.778, 6.643], [5.68, 5.627, 5.795], [7.2, 5.55, 9.032], [5.452, 1.961, 0.961]], "Pb": [[4.926, 3.229, 2.818], [1.433, 2.86, 5.667], [9.957, 3.187, 7.629], [7.942, 1.223, 4.037], [9.446, 11.077, 1.245], [0.029, 6.3, 8.982], [6.687, 3.923, 6.594], [6.906, 6.567, 0.556], [9.101, 7.767, 3.083]], "Si": [[0.707, 2.989, 9.932], [2.232, 6.434, 5.292], [10.221, 9.748, 9.948], [8.613, 5.183, 9.824], [5.973, 6.555, 9.55], [11.381, 0.205, 4.417], [11.452, 0.523, 11.007], [7.886, 0.375, 7.402], [7.893, 4.303, 3.013], [2.319, 0.141, 5.115], [11.521, 7.704, 0.023], [1.98, 5.022, 2.815], [4.938, 6.825, 6.584], [8.816, 10.315, 5.226], [5.869, 0.469, 1.551]], "Te": [[3.736, 3.586, 9.323], [3.184, 9.074, 8.478], [1.388, 8.382, 2.688], [10.844, 5.453, 4.938]]}}, "run_times": ["melt and quench on the learned potential PET-MAD-S 1.6 (with VASP's single points, to correct its pressure), 5 runs (97 to 100 atoms): 6,519 to 19,720 s each on 4 vCPUs (Intel Xeon).", "r²SCAN+rVV10 relaxation in VASP, 6 runs (97 to 100 atoms): 427 to 1,827 s each on 16 vCPUs (AMD EPYC, Intel Xeon).", "r²SCAN response to a field in VASP, 4 runs (97 to 100 atoms): 1,502 to 2,078 s each on 16 vCPUs (AMD EPYC).", "r²SCAN+rVV10 force constants in VASP, 3 runs (97 to 100 atoms): 610 to 1,452 s each on 16 vCPUs (AMD EPYC, Intel Xeon).", "r²SCAN+rVV10 elastic constants in VASP, 6 runs (97 to 100 atoms): 884 to 1,965 s each on 16 vCPUs (AMD EPYC).", "HSE06 levels in VASP, 4 runs (97 to 100 atoms): 234 to 389 s each on 16 vCPUs (AMD EPYC).", "r²SCAN optical spectrum in VASP, 4 runs (97 to 100 atoms): 706 to 802 s each on 16 vCPUs (AMD EPYC, Intel Xeon).", "r²SCAN response to a field in VASP (again, by damped steps, as the Born charges had missed their sum rule), with no result: 4,064 s on 16 vCPUs (AMD EPYC).", "r²SCAN response to a field in VASP (again, by damped steps, as the Born charges had missed their sum rule) (98 atoms): 1,766 s on 16 vCPUs (AMD EPYC).", "melt and quench on the learned potential PET-MAD-S 1.6 (100 atoms): 4,331 s on 4 vCPUs (Intel Xeon)."]}